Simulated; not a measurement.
{"formula": "Na4Sm3TmS8", "space_group": "R-3m", "property": "refractive index and optical absorption", "method": {"name": "r²SCAN by independent particles, moved to HSE06's gap, without excitons, local fields, phonons or spin–orbit coupling", "program": "our DFT code", "known_error": "We have no test with 4f electrons held in the core, and in our tests on 54 other crystals with direct gaps over 1.2 eV, it missed the refractive index measured below the gap by 3% on average."}, "notes": ["The 4f electrons of Sm and Tm are held in the core, so every transition from or to them is missing, and the real crystal can absorb light below these onsets.", "The onsets share the error of HSE06's gap. In our tests on six semiconductors with 4f electrons in the core, HSE06's gap was narrower than the measured one, mostly an edge of absorption, by 0.35 eV on average and by up to 0.6.", "The remaining notes are on the crystal's structure and ground state.", "Sm and Tm are calculated as trivalent, with their 4f electrons held in the core, so those moments and levels are left out. Their PAW files are pslibrary's, regenerated with an added f projector that was set by agreement with VASP.", "Sm's empty 4f level may really lie below the conduction band, and narrow the gap. Tm's empty 4f level may really lie below the conduction band, and narrow the gap.", "The gap in r²SCAN is usually too narrow, unless a real 4f level lies inside it."], "structure": {"cell": {"a": 8.053, "c": 19.883}, "sites": [["Na", "3a", 0, 0, 0], ["Na", "9e", 0.5, 0, 0], ["Sm", "9d", 0.5, 0, 0.5], ["Tm", "3b", 0, 0, 0.5], ["S", "6c", 0, 0, 0.2446], ["S", "18h", 0.1627, 0.8373, 0.5766]], "relaxed_in": "r²SCAN", "starting_structure": "a calculated one from the Alexandria database"}, "values": {"refractive_index_at_long_wavelengths": 2.23, "electronic_permittivity": 4.98, "refractive_index_at_589_nm": 2.34, "refractive_index_at_589_nm_by_polarisation": {"across c": 2.39, "along c": 2.24}, "birefringence_at_long_wavelengths": 0.122, "birefringence_at_589_nm": 0.151, "abbe_number": 14, "onset_of_direct_absorption_at_1_per_μm_eV": 3.78, "onset_above_band_gap_eV": 0.68, "onset_of_direct_absorption_at_10_per_μm_eV": 3.89, "direct_absorption_at_589_nm_per_μm": 0, "efficiency_of_an_ideal_solar_cell_0.5_μm_thick_by_direct_absorption_percent": 0.6}, "ground_state": {"method": "r²SCAN", "program": "our DFT code", "energy_above_hull_meV_per_atom": 4, "magnetic_order_without_4f_moments": "none"}, "notes_on_the_results": {"notes": ["Every transition is moved up by 0.54 eV, which makes the least direct gap 3.09 eV, as in HSE06. That is also its band gap. The calculated cell is nearly 4 copies of a smaller one, whose bands it folds together, so the least direct gap here may be an indirect gap of that smaller cell.", "The transition across r²SCAN's least direct gap, at Γ in this cell's folded zone, is forbidden or nearly so: its Kane energy 2|p|²/m is under 0.01 eV. The first transition at that point whose mean Kane energy is 1 eV or more lies 0.72 eV higher.", "Direct absorption that is under 1 per μm, but can still matter in a thick piece, begins at the least direct gap of 3.09 eV.", "The polarisations' onsets lie close together: their spread, from where one reaches 1 per μm to where all do, is 0.05 eV.", "Up to 10 eV, the mean ε₂, smoothed by 0.1 eV, has peaks of 7.9 at 4.5 eV and 9.7 at 7.1 eV.", "Sunlight (AM1.5G) offers 1.4 mA/cm² above the band gap of 3.09 eV, of which a film 500 nm thick on a mirror, with no reflection at its front, absorbs 0.2. With only the radiative loss of a perfect absorber with that gap, a film's efficiency would be 0.6%."]}, "run_times": {"this_property": ["Our DFT code, HSE06 single point with band energies (16 atoms, 3×3×3 k-mesh, bands at 3 k-points): 49 s on 16 vCPUs (AMD EPYC).", "Our DFT code, r²SCAN single point with independent-particle optics (16 atoms, 4×4×4 k-mesh, 153 bands, k·p interpolation between the k-points): 1.9 min on 4 vCPUs (Intel Xeon).", "Our DFT code, r²SCAN single point with independent-particle optics (16 atoms, 4×4×4 k-mesh, 1 k-point for the optics, 52 empty bands): 28 s on 4 vCPUs (Intel Xeon).", "Together these used 23 vCPU-minutes."]}}